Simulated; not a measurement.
{"series": "A metal's adatom takes a ligand from the terrace and desorbs (the metal and its face: Ru on Ru(0001); the atoms of that element that it already has: 0; its other ligands, which are O atoms: 0; the atoms of that element on the cell's terrace: 1)", "what_changes": "the element that it takes", "about": "These values are gathered from the members' own records, and the series may have further members that aren't given here. A pair of members is compared in the methods that have both. The methods disagree on it if two put it in opposite orders, each by more than any stated margin, and it's otherwise too close to tell if one is within that margin. Signs are counted likewise. A percentage is null where the mean size is within the margin. Agreement between methods doesn't show that they're right.", "quantities": [{"quantity": "the barrier to the ligand's uptake, from the lowest earlier minimum, in eV", "methods_and_checks": ["Plane-wave PAW DFT on slabs in the DFT code, with no zero-point terms. A learned potential proposed the structures, r²SCAN+rVV10 converged them, and any other method is a single point on those. This sort of step hasn't been checked against measurements. In a related check of 14 measured bonds of H, O, Cl and I atoms to metals, r²SCAN+rVV10 overbound by a mean 12% (28% in the four with a halogen), where RPBE erred by 5%. RPBE has no dispersion term, so can put a state that dispersion binds, as it does a large adsorbed molecule, far too high. The methods' agreement is therefore also counted without it. Each member's path starts from just one arrangement. So a difference of several tenths of an eV, or as much as a barrier itself, may only reflect the side from which the ligand comes, or a missed path."], "members": [{"member": "O", "note": "Its own record lists a doubt. It counts from a form of the surface 0.43 eV below the prepared one. The barrier counts from before a move of 2.4 Å to the path's start, whose own saddle wasn't located. ", "r²SCAN+rVV10": 0.85, "rev-vdW-DF2": 0.81, "RPBE": 0.76}, {"member": "F", "note": "Its own record lists a doubt. The barrier's saddle is that of the approach across the terrace, with the new bond's atoms still 3.5 Å apart. Its path ends 0.83 eV above the lowest adsorbed product found.", "r²SCAN+rVV10": 0.2, "rev-vdW-DF2": 0.16, "RPBE": 0.08}, {"member": "Cl", "note": "Its own record lists a doubt. Its path ends 0.31 eV above the lowest adsorbed product found.", "r²SCAN+rVV10": 0.47, "rev-vdW-DF2": 0.47, "RPBE": 0.41}, {"member": "Br", "note": "Its own record lists a doubt. The barrier counts from before a move of 2.7 Å to the path's start, whose own saddle wasn't located. ", "r²SCAN+rVV10": 0.49, "rev-vdW-DF2": 0.48, "RPBE": 0.42}, {"member": "I", "note": "Only a part of the step has a saddle. One of its adsorbed product's ligands still sits in a hollow of the terrace."}], "agreement": {"margin": 0.03, "all methods but RPBE": {"on_each_member's_sign": {"agree": 4, "disagree": 0}, "on_each_pair's_order": {"agree": 5, "disagree": 0, "too_close_to_tell": 1}}, "all methods": {"on_each_member's_sign": {"agree": 4, "disagree": 0}, "on_each_pair's_order": {"agree": 5, "disagree": 0, "too_close_to_tell": 1}}, "rev-vdW-DF2 against r²SCAN+rVV10": {"on_each_member's_sign": {"agree": 4, "disagree": 0}, "on_each_pair's_order": {"agree": 5, "disagree": 0, "too_close_to_tell": 1}, "mean_difference": -0.0225, "mean_absolute_difference_as_percent_of_the_mean_size": 4.5, "mean_absolute_difference_in_changes_between_members_as_percent_of_their_mean_size": 7.6}, "RPBE against r²SCAN+rVV10": {"on_each_member's_sign": {"agree": 4, "disagree": 0}, "on_each_pair's_order": {"agree": 5, "disagree": 0, "too_close_to_tell": 1}, "mean_difference": -0.085, "mean_absolute_difference_as_percent_of_the_mean_size": 16.9, "mean_absolute_difference_in_changes_between_members_as_percent_of_their_mean_size": 10.2}}}, {"quantity": "the reaction energy of the ligand's uptake, to the lowest adsorbed product found, in eV", "methods_and_checks": ["Plane-wave PAW DFT on slabs in the DFT code, with no zero-point terms. A learned potential proposed the structures, r²SCAN+rVV10 converged them, and any other method is a single point on those. This sort of step hasn't been checked against measurements. In a related check of 14 measured bonds of H, O, Cl and I atoms to metals, r²SCAN+rVV10 overbound by a mean 12% (28% in the four with a halogen), where RPBE erred by 5%. RPBE has no dispersion term, so can put a state that dispersion binds, as it does a large adsorbed molecule, far too high. The methods' agreement is therefore also counted without it."], "members": [{"member": "O", "note": "Its own record lists a doubt. It counts from a form of the surface 0.43 eV below the prepared one.", "r²SCAN+rVV10": 0.6, "rev-vdW-DF2": 0.46, "RPBE": 0.11}, {"member": "F", "note": "Its own record lists a doubt.", "r²SCAN+rVV10": -0.71, "rev-vdW-DF2": -0.76, "RPBE": -0.98}, {"member": "Cl", "note": "Its own record lists a doubt.", "r²SCAN+rVV10": 0.06, "rev-vdW-DF2": 0.02, "RPBE": -0.34}, {"member": "Br", "note": "Its own record lists a doubt.", "r²SCAN+rVV10": 0.31, "rev-vdW-DF2": 0.26, "RPBE": -0.09}, {"member": "I", "note": "Its own record lists a doubt. One of its adsorbed product's ligands still sits in a hollow of the terrace.", "r²SCAN+rVV10": 0.33, "rev-vdW-DF2": 0.38, "RPBE": 0.37}], "agreement": {"margin": 0.03, "all methods but RPBE": {"on_each_member's_sign": {"agree": 4, "disagree": 0, "too_close_to_tell": 1}, "on_each_pair's_order": {"agree": 9, "disagree": 0, "too_close_to_tell": 1}}, "all methods": {"on_each_member's_sign": {"agree": 3, "disagree": 2}, "on_each_pair's_order": {"agree": 8, "disagree": 1, "too_close_to_tell": 1}}, "rev-vdW-DF2 against r²SCAN+rVV10": {"on_each_member's_sign": {"agree": 4, "disagree": 0, "too_close_to_tell": 1}, "on_each_pair's_order": {"agree": 9, "disagree": 0, "too_close_to_tell": 1}, "mean_difference": -0.046, "mean_absolute_difference_as_percent_of_the_mean_size": 16.4, "mean_absolute_difference_in_changes_between_members_as_percent_of_their_mean_size": 13.5}, "RPBE against r²SCAN+rVV10": {"on_each_member's_sign": {"agree": 3, "disagree": 2}, "on_each_pair's_order": {"agree": 8, "disagree": 1, "too_close_to_tell": 1}, "mean_difference": -0.304, "mean_absolute_difference_as_percent_of_the_mean_size": 79.6, "mean_absolute_difference_in_changes_between_members_as_percent_of_their_mean_size": 41.2}}}, {"quantity": "the desorption energy of the lowest adsorbed product found, in eV", "methods_and_checks": ["Plane-wave PAW DFT on slabs in the DFT code, with no zero-point terms. A learned potential proposed the structures, r²SCAN+rVV10 converged them, and any other method is a single point on those. This sort of step hasn't been checked against measurements. In a related check of 14 measured bonds of H, O, Cl and I atoms to metals, r²SCAN+rVV10 overbound by a mean 12% (28% in the four with a halogen), where RPBE erred by 5%. RPBE has no dispersion term, so can put a state that dispersion binds, as it does a large adsorbed molecule, far too high. The methods' agreement is therefore also counted without it."], "members": [{"member": "O", "note": "Its own record lists a doubt.", "r²SCAN+rVV10": 5.3, "rev-vdW-DF2": 5.6, "RPBE": 4.59}, {"member": "F", "note": "Its own record lists a doubt.", "r²SCAN+rVV10": 5.82, "rev-vdW-DF2": 6.1, "RPBE": 5.04}, {"member": "Cl", "note": "Its own record lists a doubt.", "r²SCAN+rVV10": 5.56, "rev-vdW-DF2": 5.88, "RPBE": 4.76}, {"member": "Br", "note": "Its own record lists a doubt.", "r²SCAN+rVV10": 5.51, "rev-vdW-DF2": 5.84, "RPBE": 4.7}, {"member": "I", "note": "Its own record lists a doubt. One of its adsorbed product's ligands still sits in a hollow of the terrace.", "r²SCAN+rVV10": 5.77, "rev-vdW-DF2": 5.97, "RPBE": 4.44}], "agreement": {"margin": 0.03, "all methods but RPBE": {"on_each_member's_sign": {"agree": 5, "disagree": 0}, "on_each_pair's_order": {"agree": 10, "disagree": 0}}, "all methods": {"on_each_member's_sign": {"agree": 5, "disagree": 0}, "on_each_pair's_order": {"agree": 7, "disagree": 3}}, "rev-vdW-DF2 against r²SCAN+rVV10": {"on_each_member's_sign": {"agree": 5, "disagree": 0}, "on_each_pair's_order": {"agree": 10, "disagree": 0}, "mean_difference": 0.286, "mean_absolute_difference_as_percent_of_the_mean_size": 5.1, "mean_absolute_difference_in_changes_between_members_as_percent_of_their_mean_size": 23.1}, "RPBE against r²SCAN+rVV10": {"on_each_member's_sign": {"agree": 5, "disagree": 0}, "on_each_pair's_order": {"agree": 7, "disagree": 3}, "mean_difference": -0.886, "mean_absolute_difference_as_percent_of_the_mean_size": 15.8, "mean_absolute_difference_in_changes_between_members_as_percent_of_their_mean_size": 97.7}}}, {"quantity": "the reaction energy, to the product in the gas, in eV", "methods_and_checks": ["Plane-wave PAW DFT on slabs in the DFT code, with no zero-point terms. A learned potential proposed the structures, r²SCAN+rVV10 converged them, and any other method is a single point on those. This sort of step hasn't been checked against measurements. In a related check of 14 measured bonds of H, O, Cl and I atoms to metals, r²SCAN+rVV10 overbound by a mean 12% (28% in the four with a halogen), where RPBE erred by 5%. RPBE has no dispersion term, so can put a state that dispersion binds, as it does a large adsorbed molecule, far too high. The methods' agreement is therefore also counted without it."], "members": [{"member": "O", "note": "Its own record lists a doubt. It counts from a form of the surface 0.43 eV below the prepared one.", "r²SCAN+rVV10": 5.89, "rev-vdW-DF2": 6.06, "RPBE": 4.7}, {"member": "F", "note": "Its own record lists a doubt.", "r²SCAN+rVV10": 5.11, "rev-vdW-DF2": 5.33, "RPBE": 4.06}, {"member": "Cl", "note": "Its own record lists a doubt.", "r²SCAN+rVV10": 5.62, "rev-vdW-DF2": 5.91, "RPBE": 4.42}, {"member": "Br", "note": "Its own record lists a doubt.", "r²SCAN+rVV10": 5.83, "rev-vdW-DF2": 6.1, "RPBE": 4.6}, {"member": "I", "note": "Its own record lists a doubt. One of its adsorbed product's ligands still sits in a hollow of the terrace.", "r²SCAN+rVV10": 6.1, "rev-vdW-DF2": 6.35, "RPBE": 4.81}], "agreement": {"margin": 0.03, "all methods but RPBE": {"on_each_member's_sign": {"agree": 5, "disagree": 0}, "on_each_pair's_order": {"agree": 9, "disagree": 1}}, "all methods": {"on_each_member's_sign": {"agree": 5, "disagree": 0}, "on_each_pair's_order": {"agree": 9, "disagree": 1}}, "rev-vdW-DF2 against r²SCAN+rVV10": {"on_each_member's_sign": {"agree": 5, "disagree": 0}, "on_each_pair's_order": {"agree": 9, "disagree": 1}, "mean_difference": 0.24, "mean_absolute_difference_as_percent_of_the_mean_size": 4.2, "mean_absolute_difference_in_changes_between_members_as_percent_of_their_mean_size": 12.9}, "RPBE against r²SCAN+rVV10": {"on_each_member's_sign": {"agree": 5, "disagree": 0}, "on_each_pair's_order": {"agree": 10, "disagree": 0}, "mean_difference": -1.19, "mean_absolute_difference_as_percent_of_the_mean_size": 20.9, "mean_absolute_difference_in_changes_between_members_as_percent_of_their_mean_size": 23.1}}}]}